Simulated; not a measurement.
{"formula": "Ba2LuReO6", "space_group": "Fm-3m", "property": "orbital make-up of the electronic states", "method": {"name": "r²SCAN, with Löwdin's projections of the states", "program": "our DFT code", "known_error": "In our tests on 61 crystals, our DFT code and VASP agreed within 0.05 eV on a centre and 1 point on a share nine times in ten, but another choice of orbitals often changes a share by 10 to 60% of itself, and typically moves a centre by 0.1 eV, or by 0.3 for an early metal's d and 0.7 for a metal's p."}, "notes": ["Our DFT code projects the states on free atoms' orbitals, made orthogonal by Löwdin's method, and our own script averages over energy, so counts and shares are approximate.", "A shell's centre is the mean energy of the middle 80% of its filled states, over all its element's atoms, and its marks are the means around their 10% and 90% points. Its count includes its share of the bonds, so a formally empty shell has one too.", "What a shell has below the lowest energy that is counted, as in the 2s bands of N, O and F, is left out, so its count can be short.", "Energies are from the Fermi level, and states are counted down to −12 eV, or −17 for Ba 5p. A shell may have gaps between its marks, so its centre is a mean and needn't be a level. Weight in a distant band can pull a mark far out, and the centre too.", "Densities of states are of both spins, and are converged to about 5%, except beside narrow peaks and in dips. Those at the Fermi level are averaged over about 0.1 eV, so beside a steep edge they take in its tail.", "The rest of the states lies in shells that aren't named, such as most elements' outer s, or in no orbital, as between the atoms. Most metals' empty p shells aren't projected on, so their neighbours' counts and shares take in part of that weight.", "The empty d shell of Ba is projected on for the shares, and not for the counts.", "The d shells of Ba and Lu are wide enough to take in part of the neighbours' states, so their weight in the filled states and at the Fermi level can be too high.", "r²SCAN puts Lu's filled 4f levels too high, so their centre is too shallow.", "These states are calculated without spin–orbit coupling, which would split Ba 5p, Lu 4f and Re 5d.", "The remaining notes are on the crystal's structure and ground state.", "Without a U, r²SCAN can turn an insulating oxide or halide with moments into a metal.", "The magnetic orders were compared without spin–orbit coupling, which is strong on Re, and can change which is lowest.", "r²SCAN can give a metal moments that are too large, or that the real one lacks, and can choose the wrong order."], "structure": {"cell": {"a": 8.308}, "sites": [["Ba", "8c", 0.25, 0.25, 0.25], ["Lu", "4a", 0, 0, 0], ["Re", "4b", 0.5, 0.5, 0.5], ["O", "24e", 0.2632, 0, 0]], "relaxed_in": "r²SCAN", "starting_structure": "a calculated one from the Materials Project"}, "values": {"filled_shells": {"Ba 5p": {"electrons_per_atom": 5.9, "centre_eV": -13.05, "lower_mark_eV": -13.3, "upper_mark_eV": -12.0}, "Lu 5d": {"electrons_per_atom": 1.3, "centre_eV": -4.78, "lower_mark_eV": -7.0, "upper_mark_eV": -1.6}, "Lu 4f": {"electrons_per_atom": 14.0, "centre_eV": -3.83, "lower_mark_eV": -4.3, "upper_mark_eV": -3.2}, "Re 5d": {"electrons_per_atom": 4.3, "centre_eV": -4.96, "lower_mark_eV": -7.1, "upper_mark_eV": -0.2}, "O 2p": {"electrons_per_atom": 5.0, "centre_eV": -4.48, "lower_mark_eV": -6.7, "upper_mark_eV": -2.9}}, "states_at_the_fermi_level_per_eV_per_atom": 0.43, "mean_states_per_eV_per_atom_in_ranges_from_the_fermi_level": {"−1.5 to 0 eV": 0.13, "−0.3 to 0 eV": 0.35, "0 to 0.3 eV": 0.33, "0 to 1.5 eV": 0.21}, "shares_at_the_fermi_level_percent": {"Re 5d": 57, "O 2p": 34, "Ba 5d": 4, "Lu 5d": 2, "the rest": 3}, "states_at_the_fermi_level_per_eV_per_atom_of_its_element": {"Ba 5d": 0.078, "Lu 5d": 0.086, "Lu 4f": 0.015, "Re 5d": 2.43, "O 2p": 0.24}}, "ground_state": {"method": "r²SCAN", "program": "our DFT code", "energy_above_hull_meV_per_atom": 0, "magnetic_order": "antiferromagnetic"}, "notes_on_the_results": {"notes": ["Within 1.5 eV of the Fermi level the density of states, per eV and atom and averaged over about 0.1 eV, is highest (0.49) at +0.05 eV. It stays above half of that from −0.53 to +0.18 eV. Unaveraged, it is under 0.002, as in a gap or a very light band, from about −2.57 to −0.62 eV.", "The remaining notes are on the crystal's structure and ground state.", "The crystal's relaxation began in space group C2/m with 10 atoms in the primitive cell, and ended within 0.03 Å of the higher symmetry of space group Fm-3m."]}, "run_times": {"this_property": ["Our DFT code, r²SCAN single point with density of states, 2 runs (20 atoms, 196 k-points, 1,183-point k-mesh for the density of states, spin-polarised): 4.4 to 5.9 min each on 16 vCPUs (Intel Xeon).", "Of these, the runs added for the analysis of the shells (methods run: r²SCAN) used 71 vCPU-minutes.", "Of these, the runs added for the analysis of the Fermi level (methods run: r²SCAN) used 95 vCPU-minutes.", "A calculation may also rest on runs that weren't added for it."]}}